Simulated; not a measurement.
{"formula": "C2H4Cl2Pt", "space_group": "P-1", "property": "infrared spectrum", "method": {"name": "r²SCAN+rVV10, from the harmonic vibrations at Γ and the Born charges, with the response to a field in r²SCAN", "program": "dft", "known_error": "In our tests of r²SCAN on 200 measured infrared and Raman lines of 41 crystals, half of the frequencies were within 1.6% and nine in ten within 7%, soft ones worst, but no intensity was compared with a measurement."}, "notes": ["By symmetry, the optical modes are 81Ag, seen in Raman spectra alone; and 78Au, seen in infrared spectra alone.", "The lines are at their harmonic, transverse frequencies. Stability away from Γ wasn't calculated. Only some are described one by one, mostly the strongest. Intensities are areas, averaged over directions and for a mole of the formula as it's written. A relative one has the largest as 100, and is null where symmetry forbids the line. Only the main shares of the kinetic energy are given. A line with no motion named may still stretch bonds.", "Harmonic stretches of bonds to H lie several per cent above the real ones.", "The values leave out spin–orbit coupling.", "The remaining notes are on the crystal's structure and ground state.", "In a crystal of molecules, the gap in r²SCAN+rVV10 was typically 35 to 45% narrower than by G₀W₀ in our tests.", "With spin–orbit coupling a gap in r²SCAN+rVV10 is usually too narrow, so it needn't be nearer the real one than the gap without."], "caution": "Some of these results are doubtful; see the notes after them.", "structure": {"cell": {"a": 6.543, "b": 10.032, "c": 11.933, "alpha": 87.57, "beta": 74.97, "gamma": 72.42}, "sites": [["Pt", "2i", 0.0029, 0.1726, 0.4887], ["Pt", "2i", 0.2607, 0.0486, 0.1592], ["Pt", "2i", 0.3213, 0.6981, 0.1895], ["C", "2i", -0.0138, 0.2326, 0.188], ["C", "2i", 0.0552, 0.1925, 0.0698], ["C", "2i", 0.1946, 0.2821, 0.5414], ["C", "2i", 0.2577, 0.265, 0.4201], ["C", "2i", 0.3949, 0.4751, 0.8763], ["C", "2i", 0.4501, 0.4721, 0.7546], ["H", "2i", 0.0328, 0.8633, 0.9665], ["H", "2i", 0.0339, 0.316, 0.2188], ["H", "2i", 0.0841, 0.3808, 0.583], ["H", "2i", 0.1564, 0.7913, 0.7557], ["H", "2i", 0.1573, 0.2439, 0.0083], ["H", "2i", 0.1953, 0.3508, 0.3674], ["H", "2i", 0.2619, 0.4359, 0.9251], ["H", "2i", 0.2928, 0.2137, 0.5937], ["H", "2i", 0.3618, 0.4303, 0.7067], ["H", "2i", 0.4056, 0.1837, 0.3757], ["H", "2i", 0.4407, 0.5473, 0.9229], ["H", "2i", 0.4604, 0.4595, 0.2929], ["Cl", "2i", 0.0256, 0.9085, 0.1999], ["Cl", "2i", 0.0994, 0.5664, 0.1761], ["Cl", "2i", 0.2537, 0.9543, 0.5038], ["Cl", "2i", 0.2585, 0.6236, 0.5245], ["Cl", "2i", 0.47, 0.1531, 0.7988], ["Cl", "2i", 0.4911, 0.8272, 0.8823]], "relaxed_in": "r²SCAN+rVV10", "starting_structure": "a measured one from the Crystallography Open Database"}, "values": {"infrared_active_lines": 78, "strongest_line_cm-1": 1039, "its_intensity_km_per_mol": 29.8, "total_intensity_km_per_mol": 353, "highest_polar_longitudinal_frequency_cm-1": 3231, "lines": [{"frequency_cm-1": 15, "symmetry": "Ag", "relative_intensity": null, "raman_active": true, "kinetic_energy": "Pt 66%, Cl 25%"}, {"frequency_cm-1": 281, "symmetry": "Au", "relative_intensity": 63, "raman_active": false, "kinetic_energy": "Cl 82%"}, {"frequency_cm-1": 308, "symmetry": "Au", "relative_intensity": 70, "raman_active": false, "kinetic_energy": "Cl 82%, Pt 16%"}, {"frequency_cm-1": 312, "symmetry": "Au", "relative_intensity": 65, "raman_active": false, "kinetic_energy": "Cl 84%, Pt 15%"}, {"frequency_cm-1": 351, "symmetry": "Au", "relative_intensity": 57, "raman_active": false, "kinetic_energy": "Cl 87%"}, {"frequency_cm-1": 354, "symmetry": "Au", "relative_intensity": 63, "raman_active": false, "kinetic_energy": "Cl 87%"}, {"frequency_cm-1": 430, "symmetry": "Au", "relative_intensity": 81, "raman_active": false, "kinetic_energy": "C 80%", "motion": "shifts C₂H₄ groups"}, {"frequency_cm-1": 1039, "symmetry": "Au", "relative_intensity": 100, "raman_active": false, "kinetic_energy": "H 80%, C 20%", "motion": "bends C₂H₄ groups"}, {"frequency_cm-1": 1455, "symmetry": "Au", "relative_intensity": 75, "raman_active": false, "kinetic_energy": "H 90%", "motion": "bends C₂H₄ groups"}, {"frequency_cm-1": 3231, "symmetry": "Ag", "relative_intensity": null, "raman_active": true, "kinetic_energy": "H 89%", "motion": "stretches C–H antisymmetrically"}], "all_absorbing_lines_cm-1": [18, 22, 37, 44, 46, 61, 81, 91, 106, 106, 109, 115, 132, 135, 140, 144, 149, 162, 177, 179, 193, 199, 201, 211, 274, 277, 281, 308, 312, 318, 351, 354, 362, 430, 436, 437, 500, 503, 506, 744, 752, 759, 813, 819, 824, 976, 982, 987, 1035, 1038, 1039, 1042, 1047, 1059, 1208, 1210, 1218, 1252, 1254, 1257, 1440, 1444, 1455, 1517, 1522, 1523, 3105, 3113, 3117, 3118, 3127, 3130, 3198, 3209, 3209, 3221, 3230, 3231], "their_relative_intensities": [0, 0, 0, 0, 0, 0, 1, 1, 2, 5, 1, 7, 11, 17, 2, 2, 12, 1, 1, 1, 1, 12, 8, 2, 2, 40, 63, 70, 65, 4, 57, 63, 47, 81, 3, 36, 8, 22, 2, 6, 22, 36, 3, 10, 1, 1, 1, 2, 14, 48, 100, 11, 34, 13, 3, 9, 2, 5, 5, 0, 33, 38, 75, 1, 5, 15, 3, 11, 3, 4, 2, 1, 1, 1, 8, 1, 0, 7]}, "ground_state": {"method": "r²SCAN+rVV10", "program": "dft", "energy_above_hull_meV_per_atom": 76, "magnetic_order": "none"}, "notes_on_the_results": {"notes": ["The second strongest line, at 430 cm⁻¹, is 81% as strong as the strongest, so a small error could make them change places.", "The Born charges, as means over directions and each element's atoms, are 0.65 for Pt, 0.20 for C, 0.08 for H and −0.69 for Cl.", "The lowest vibration at Γ, at 15 cm⁻¹, is too near zero to tell whether the crystal would distort.", "The remaining notes are on the crystal's structure and ground state.", "Its volume ends 5% smaller than in the measured structure from which it began. The calculation leaves out thermal and zero-point expansion.", "The ground state's band edges weren't searched for again with spin–orbit coupling, so its gap with that may be too wide."]}, "run_times": {"this_property": ["r²SCAN+rVV10 finite-difference Γ-point phonons with their ground state (54 atoms, 24 k-points): 1.8 h on 16 vCPUs (AMD EPYC).", "r²SCAN DFPT permittivity and Born charges with their ground state (54 atoms, 24 k-points, 64-point k-mesh for the field's response in a reduced basis): 7.2 min on 16 vCPUs (Intel Xeon).", "Together these used 31 vCPU-hours."]}}